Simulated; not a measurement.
{"formula": "InBi", "space_group": "P6_3mc", "property": "Bader charges", "method": {"name": "r²SCAN+rVV10, with Bader's analysis of the density", "program": "our DFT code", "known_error": "In our tests on over 100 crystals, our DFT code's and VASP's mean charges of an element differed by 0.01 e in the median, and by about 0.3 e at most, in perchlorates, where our DFT code's match a calculation with all the electrons."}, "notes": ["A Bader charge is not an oxidation state: in a salt it's usually smaller, and in an alloy it also counts how the atoms share the space.", "Our own script averages the atoms' charges, and gives any maximum of the density on a bond between two like atoms of a non-metal or metalloid to those atoms.", "Electrons between the atoms, as in an electride, count as an atom's unless the density has a maximum there.", "The values leave out spin–orbit coupling."], "caution": "The crystal's structure or ground state is in some doubt; see the notes after the results.", "values": {"mean_charges_e": {"In": 0.43, "Bi": -0.43}, "mean_basin_volumes_Å3": {"In": 30.4, "Bi": 45.3}}, "structure": {"cell": {"a": 4.734, "c": 7.799}, "sites": [["In", "2b", "1/3", "2/3", 0], ["Bi", "2b", "1/3", "2/3", 0.374]], "relaxed_in": "r²SCAN+rVV10", "starting_structure": "a calculated one from the Alexandria database"}, "ground_state": {"method": "r²SCAN+rVV10", "program": "our DFT code", "energy_above_hull_meV_per_atom": 15, "magnetic_order": "none"}, "notes_on_the_results": {"notes": ["The remaining notes are on the crystal's structure and ground state.", "The crystal lies 15 meV per atom above another structure of this formula, one from the Materials Project in space group F-43m.", "The ground state's bands, in r²SCAN+rVV10, touch or overlap only slightly, and that functional can close a real gap."]}, "run_times": {"this_property": ["Our DFT code, r²SCAN+rVV10 single point with Bader charges (4 atoms, 1,764 k-points): 22 s on 4 vCPUs (AMD EPYC)."]}}